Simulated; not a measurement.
{"formula": "Ti2CoRhBi2", "space_group": "Pm", "property": "elastic stiffness", "method": {"name": "r²SCAN, from the stresses under strains of about 1% with the atoms relaxed, at 0 K", "program": "dft", "known_error": "In our tests of r²SCAN on semiconductors and insulators without moments, the bulk modulus was typically 6% from the measured one (167 crystals), and the shear modulus 4%, mostly too high (57)."}, "notes": ["The constants are the independent ones, in Voigt's notation, with x along a and y in the plane of a and b.", "The first three moduli are a polycrystal's, as Hill's means of Reuss's and Voigt's bounds, and they give the sound speeds and the Debye temperature. The hydrostatic bulk modulus is a single crystal's, in the limit of zero pressure. The minimum conductivity is Cahill's estimate of what vibrations alone would carry in the same solid fully disordered, at high temperature, and isn't the crystal's.", "An elastically stable crystal can still have unstable vibrations.", "The values leave out spin–orbit coupling.", "The remaining notes are on the crystal's structure and ground state.", "r²SCAN puts the magnetic metals Cr, Fe and Co too low in energy beside many of their compounds, so one that has been made can seem unstable, most of all where that element is among its competing phases."], "caution": "The crystal's structure or ground state is in some doubt; see the notes after the results.", "structure": {"cell": {"a": 7.491, "b": 4.314, "c": 14.355, "beta": 99.86}, "sites": [["Ti", "1a", 0, 0, 0], ["Ti", "1a", 0.2445, 0, 0.7494], ["Ti", "1a", 0.4931, 0, 0.4921], ["Ti", "1a", 0.7522, 0, 0.2503], ["Ti", "1b", 0.245, 0.5, 0.2503], ["Ti", "1b", 0.493, 0.5, 0.9996], ["Ti", "1b", 0.7464, 0.5, 0.7482], ["Ti", "1b", 0.9956, 0.5, 0.4913], ["Co", "1a", 0.0605, 0, 0.1883], ["Co", "1a", 0.3059, 0, 0.9374], ["Co", "1a", 0.81, 0, 0.4307], ["Co", "1b", 0.306, 0.5, 0.4305], ["Rh", "1a", 0.5578, 0, 0.6844], ["Rh", "1b", 0.0579, 0.5, 0.6856], ["Rh", "1b", 0.5604, 0.5, 0.1867], ["Rh", "1b", 0.8104, 0.5, 0.9371], ["Bi", "1a", 0.1223, 0, 0.3717], ["Bi", "1a", 0.3617, 0, 0.1216], ["Bi", "1a", 0.6105, 0, 0.8753], ["Bi", "1a", 0.868, 0, 0.6137], ["Bi", "1b", 0.131, 0.5, 0.8765], ["Bi", "1b", 0.367, 0.5, 0.6139], ["Bi", "1b", 0.6229, 0.5, 0.3768], ["Bi", "1b", 0.8832, 0.5, 0.1278]], "relaxed_in": "r²SCAN", "starting_structure": "a calculated one from the Open Quantum Materials Database"}, "values": {"bulk_modulus_GPa": 136, "shear_modulus_GPa": 52.1, "young_modulus_GPa": 138, "poisson_ratio": 0.33, "elastically_stable": true, "elastic_constants_GPa": {"C11": 202, "C12": 101, "C13": 105, "C22": 200, "C23": 105, "C33": 198, "C44": 58.0, "C55": 58.0, "C66": 50.4, "C15": 7.6, "C25": -6.2, "C35": 0.2, "C46": -8.0}, "density_g_per_cm3": 9.82, "hydrostatic_bulk_modulus_GPa": 136, "bulk_modulus_bounds_GPa": [136, 136], "shear_modulus_bounds_GPa": [51.5, 52.6], "universal_anisotropy_index": 0.11, "bulk_over_shear_modulus": 2.61, "young_moduli_along_x_y_z_GPa": [131, 130, 125], "linear_compressibilities_along_x_y_z_per_TPa": [2.44, 2.5, 2.43], "longitudinal_sound_speed_km_per_s": 4.57, "transverse_sound_speed_km_per_s": 2.3, "mean_sound_speed_km_per_s": 2.58, "debye_temperature_K": 288, "minimum_lattice_thermal_conductivity_W_per_m_K": 0.72}, "ground_state": {"method": "r²SCAN", "program": "dft", "energy_above_hull_meV_per_atom": 10, "magnetic_order": "none"}, "notes_on_the_results": {"notes": ["The remaining notes are on the crystal's structure and ground state.", "The ground state's band edges weren't searched for again with spin–orbit coupling, so its gap with that may be too wide.", "Spin–orbit coupling narrows the gap in r²SCAN little, if at all. In our tests on such compounds of Pb, Bi or Po, that gap was typically 20 to 30% narrower than HSE06's, which may itself be too wide."]}, "run_times": {"this_property": ["r²SCAN relaxation in a fixed cell for the elastic constants, 9 runs (24 atoms, 120 k-points): from 56 s (3 steps) to 2.9 min (4 steps) on 16 vCPUs, summing to 19 min."]}}